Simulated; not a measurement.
{"film": "amorphous In–Ga–Zn oxide (In:Ga:Zn = 2:1:1)", "defect": "an oxygen vacancy", "method": "Plane-wave PAW DFT in VASP 6.6.1, with the potentials In_d, Ga_d_GW, Zn, O and H, at 450 eV, in a periodic amorphous cell of about 72 metal atoms, made self-consistent at the one k-point (¼, ¼, ¼). Each run begins with a rough one in PBEsol, which in a charged cell gives a BRMIX warning, as it starts from neutral atoms. Every run is a single point at a structure that r²SCAN relaxed in our DFT code, in a cell that a learned potential had quenched. A defect's structure is a minimum from a search about one site. It needn't be the lowest there, nor its charge the stable one. The cell has one defect for about 100 O, and a uniform background cancels any charge. Its O are matched to the perfect film's by the least movement, which also names any vacant site, and a distance from the defect is from the nearest of that site and its H. The O K edge is the absorption of X-rays by one O's 1s electron, in the dipole approximation, as the mean of three polarisations. The cell is made self-consistent, without spin, with a whole 1s electron or half of one taken from that O and from the cell, in the meta-GGA r²SCAN or LAK. With that density held, the empty levels are found at four special k-points. A line's energy is its level, plus the cost in total energy of the whole hole in the same functional, plus one constant for each method, which puts crystalline ZnO's highest peak at 537.6 eV, the median of seven published spectra, which span 1.1 eV. Lines are Gaussians, 1 eV wide at half height, and there are no vibrations or excitations of a second electron. Everything is for 528 to 548 eV. The edge is where the cross-section first reaches 0.25 Mb, the mean energy is weighted by it, and a peak is a maximum that stands out by 3% of the highest. An initial-state shift is the depth of r²SCAN's 1s level with no hole, less the mean in the perfect cell. For that, the levels of the half of the atoms that lie furthest from the defect are aligned with the perfect cell's. The O is the hydroxyl's, or at a vacancy the one within 4 Å whose level the vacancy changes most, up or down. It's compared with the O at the same site of the perfect film. A film's spectrum would be the mean over all its O. The initial-state shifts aren't corrected for the charged defect's periodic images or background. In, Ga and Zn count as bonded to O within 2.65, 2.35 and 2.5 Å, and to H within 2.45, 2.2 and 2.25, and H to O within 1.3.", "film's_making": "The film is modelled by 8 cubic, periodic and stoichiometric cells of 171 atoms, with no surface and no hydrogen of their own. A learned potential cooled each from a melt, at 10 K/ps from 1,900 to 700 K, at no pressure. r²SCAN relaxed the cells to zero pressure, though a cube keeps a shear stress of about 1 GPa, and aged them: it put a vacancy (neutral, and +2) or a proton at each O, or a hydride beside each metal atom, relaxed, undid that and relaxed again, and kept any form that was over 0.04 eV lower with no O–O or metal–metal bond. A wider search can still find lower ones. A sputtered or ALD film isn't made so, and its structure may differ.", "known_errors": "At three sites in r²SCAN with a whole hole, a 3×3×3 mesh in place of the four k-points changed the cross-section by 1% on average, and moved the edge and peaks by at most 0.1 eV, though a faint peak can come or go. No larger cell was tried, and no second code has repeated a spectrum.", "lab_check": "Six measured peaks of crystalline β-Ga₂O₃, In₂O₃ and Mg(OH)₂ were compared with our nearest ones. On the scale that we had fixed beforehand, from the highest peaks of ZnO and MgO, r²SCAN's with a whole hole were 1.0 eV off on average, or 30% of the peaks' spacing, which misses our bar of 15%. That matched different peaks of MgO, so after seeing the spectra we set the scale here on ZnO alone. On it the miss is 0.5 eV (15%) with a whole hole in either functional, which is no fresh test. Half a hole does as well on the oxides, but gives no separate first peak in the hydroxide. The heights weren't checked, and we found no measured spectrum of a film like these or of a defect.", "series": "O K edges: oxygen vacancies in amorphous In–Ga–Zn oxide (In:Ga:Zn = 2:1:1)", "cell": {"name": "cell 1, site 144, from a later search", "atoms_with_no_defect": "In36 Ga18 Zn18 O99", "side_Å": 13.07, "film's_density_g/cm³": 6.1}, "charge": "+2", "metals_about_the_vacant_site_in_the_perfect_film": "In2GaZn", "atoms_within_4_Å_of_the_defect_or_described_below,_by_their_numbers_in_this_cell,_xyz_in_Å": "the vacant site: 0.00 0.00 0.00; O 127: -0.79 0.60 -1.27; In 20: 1.11 1.63 -0.83; Ga 47: -2.34 0.58 -0.23; In 17: 0.05 -0.80 -2.56; Zn 68: 1.02 -1.94 1.60; O 101: 1.94 0.02 -2.00; O 141: 1.29 2.37 1.17; O 113: 0.08 -2.52 -1.57; O 121: -0.71 -2.61 1.49; O 165: 0.67 -0.47 2.98; O 115: -2.77 -1.38 -0.39; O 123: 2.53 -1.86 0.38; O 98: -1.74 2.64 0.20; O 117: -3.00 0.65 1.51; In 15: -1.43 -3.15 -0.31; Zn 61: 1.27 1.42 2.91; O 80: 0.32 3.31 -1.76", "O": "atom 127", "is": "the most changed O within 4 Å", "neighbours_(and_how_many_O_each_metal_has)": "Ga at 1.87 Å (5 O), In at 2.08 Å (4 O), In at 2.21 Å (5 O)", "from_the_defect_Å": 1.61, "in_the_perfect_film": "Ga at 1.91 Å (5 O), In at 2.06 Å (5 O), In at 2.09 Å (5 O)", "moved_from_there_Å": 0.98, "initial-state_shift_in_r²SCAN_eV": 0.64, "of_which_the_change_from_the_perfect_film_eV": 0.68, "absorption_in_the_perfect_film": {"cross-section_in_Mb_at_every_0.5_eV_from_528_eV": {"r²SCAN, whole hole": "0.00 0.00 0.00 0.00 0.00 0.02 0.05 0.13 0.33 0.64 0.87 0.93 0.94 0.95 0.77 0.58 0.55 0.65 0.74 0.68 0.55 0.46 0.48 0.52 0.53 0.55 0.60 0.62 0.62 0.58 0.51 0.44 0.36 0.32 0.34 0.38 0.41 0.42 0.40 0.37 0.36", "r²SCAN, half a hole": "0.00 0.00 0.00 0.00 0.01 0.04 0.08 0.17 0.35 0.60 0.81 0.85 0.93 1.09 0.96 0.70 0.70 0.84 0.88 0.77 0.62 0.57 0.59 0.60 0.62 0.65 0.66 0.71 0.77 0.73 0.64 0.53 0.45 0.42 0.44 0.46 0.48 0.47 0.43 0.42 0.41", "LAK, whole hole": "0.00 0.00 0.00 0.00 0.00 0.02 0.06 0.14 0.34 0.64 0.85 0.90 0.91 0.93 0.76 0.58 0.55 0.64 0.69 0.63 0.51 0.43 0.45 0.49 0.51 0.52 0.57 0.59 0.60 0.57 0.51 0.44 0.36 0.32 0.34 0.38 0.40 0.41 0.40 0.37 0.36"}, "peaks_in_eV_(and_Mb)": {"r²SCAN, whole hole": "534.3 (0.96), 537.0 (0.74), 541.9 (0.62), 546.4 (0.42)", "r²SCAN, half a hole": "534.6 (1.10), 536.8 (0.89), 542.0 (0.77), 546.1 (0.48)", "LAK, whole hole": "534.3 (0.93), 537.0 (0.69), 542.0 (0.60), 546.4 (0.41)"}, "edge_eV": {"r²SCAN, whole hole": 531.85, "r²SCAN, half a hole": 531.75, "LAK, whole hole": 531.81}, "mean_energy_eV": {"r²SCAN, whole hole": 538.76, "r²SCAN, half a hole": 538.94, "LAK, whole hole": 538.76}}, "absorption_with_the_defect": {"cross-section_in_Mb_at_every_0.5_eV_from_528_eV": {"r²SCAN, whole hole": "0.00 0.00 0.00 0.00 0.00 0.01 0.03 0.12 0.40 0.82 1.02 1.11 1.11 1.01 0.76 0.50 0.44 0.53 0.62 0.65 0.62 0.60 0.58 0.57 0.50 0.43 0.37 0.32 0.34 0.38 0.39 0.42 0.47 0.47 0.45 0.41 0.41 0.42 0.42 0.44 0.46", "r²SCAN, half a hole": "0.00 0.00 0.00 0.00 0.00 0.02 0.06 0.18 0.45 0.76 0.98 1.04 1.09 1.22 1.02 0.68 0.62 0.69 0.75 0.73 0.73 0.72 0.73 0.72 0.66 0.56 0.43 0.40 0.43 0.43 0.45 0.51 0.54 0.54 0.48 0.46 0.48 0.47 0.50 0.53 0.49", "LAK, whole hole": "0.00 0.00 0.00 0.00 0.00 0.01 0.04 0.16 0.49 0.87 1.00 1.09 1.06 0.92 0.70 0.49 0.45 0.53 0.59 0.61 0.59 0.57 0.55 0.55 0.48 0.41 0.35 0.30 0.32 0.38 0.40 0.43 0.47 0.47 0.44 0.40 0.40 0.41 0.41 0.43 0.43"}, "peaks_in_eV_(and_Mb)": {"r²SCAN, whole hole": "533.8 (1.12), 537.4 (0.65), 544.2 (0.48)", "r²SCAN, half a hole": "534.5 (1.22), 537.0 (0.76), 544.2 (0.55), 547.5 (0.53)", "LAK, whole hole": "533.6 (1.09), 537.4 (0.61), 544.2 (0.47)"}, "edge_eV": {"r²SCAN, whole hole": 531.78, "r²SCAN, half a hole": 531.66, "LAK, whole hole": 531.68}, "mean_energy_eV": {"r²SCAN, whole hole": 538.57, "r²SCAN, half a hole": 538.7, "LAK, whole hole": 538.53}}, "change_from_the_perfect_film_eV": {"edge": {"r²SCAN, whole hole": -0.07, "r²SCAN, half a hole": -0.09, "LAK, whole hole": -0.13}, "mean energy": {"r²SCAN, whole hole": -0.19, "r²SCAN, half a hole": -0.24, "LAK, whole hole": -0.23}}, "run_times": ["r²SCAN ground state, with core levels and field gradients, in VASP, 2 runs (170 to 171 atoms): 624 to 657 s each on 16 vCPUs (AMD EPYC, Intel Xeon).", "r²SCAN single point with a core hole, and its absorption at that density, in VASP, 2 runs (170 to 171 atoms): 1,471 to 2,006 s each on 16 vCPUs (AMD EPYC, Intel Xeon).", "r²SCAN single point with half a core hole, and its absorption at that density, in VASP, 2 runs (170 to 171 atoms): 2,967 to 3,287 s each on 16 vCPUs (AMD EPYC).", "LAK single point with a core hole, and its absorption at that density, in VASP, 2 runs (170 to 171 atoms): 2,525 to 3,386 s each on 16 vCPUs (AMD EPYC).", "LAK ground state, with core levels and field gradients, in VASP, 2 runs (170 to 171 atoms): 758 to 1,118 s each on 16 vCPUs (AMD EPYC, Intel Xeon)."]}